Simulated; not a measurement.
{"formula": "BaZrWN4", "space_group": "P2_1/m", "property": "electric field gradients and quadrupole couplings", "method": {"name": "r²SCAN", "program": "dft", "known_error": "In our tests on 74 crystals, 83 quadrupole couplings of various elements lay typically 10% from the measured ones, and within 25% four times in five, though small ones can be far off."}, "notes": ["The gradients are for atoms at rest. Vzz is the tensor's principal value of largest size. A coupling is the size of eQVzz/h, for the isotope's tabulated quadrupole moment Q (Stone, IAEA, INDC(NDS)-0833, 2021). A site's number counts its element's sites in the structure's order.", "Spin–orbit coupling is left out, which can move the gradients at and beside W. In our tests it moved some heavy elements' by next to nothing, and Bi's in Bi₂Se₃ by over half.", "We haven't compared a gradient at W with measurement, so the known error doesn't cover it.", "The remaining notes are on the crystal's structure and ground state.", "The gap in r²SCAN is typically 20 to 30% too narrow, by our tests."], "structure": {"cell": {"a": 5.772, "b": 5.906, "c": 7.399, "beta": 108.72}, "sites": [["Ba", "2e", 0.2191, 0.25, 0.4386], ["Zr", "2e", 0.3191, 0.25, 0.9673], ["W", "2e", 0.7728, 0.25, 0.8462], ["N", "2e", 0.001, 0.25, 0.077], ["N", "2e", 0.9729, 0.25, 0.6933], ["N", "4f", 0.4559, 0.5122, 0.177]], "relaxed_in": "r²SCAN", "starting_structure": "a calculated one from the Alexandria database"}, "values": {"sites": {"Ba": {"Vzz_1e21_V_per_m2": -21.9, "asymmetry": 0.0, "isotope": "137Ba", "quadrupole_coupling_size_MHz": 125, "highest_NQR_line_MHz": 62.5}, "Zr": {"Vzz_1e21_V_per_m2": -9.33, "asymmetry": 0.24, "isotope": "91Zr", "quadrupole_coupling_size_MHz": 39.7, "highest_NQR_line_MHz": 11.8}, "W": {"Vzz_1e21_V_per_m2": -32.8, "asymmetry": 0.25}, "N1": {"Vzz_1e21_V_per_m2": -2.54, "asymmetry": 0.0, "Vzz_axis": "towards a neighbouring W", "isotope": "14N", "quadrupole_coupling_size_MHz": 1.26, "highest_NQR_line_MHz": 0.944}, "N2": {"Vzz_1e21_V_per_m2": -2.93, "asymmetry": 0.37, "Vzz_axis": "towards a neighbouring W", "isotope": "14N", "quadrupole_coupling_size_MHz": 1.45, "highest_NQR_line_MHz": 1.22}, "N3": {"Vzz_1e21_V_per_m2": -1.77, "asymmetry": 0.6, "Vzz_axis": "at 30° to its shortest bond (to W)", "isotope": "14N", "quadrupole_coupling_size_MHz": 0.876, "highest_NQR_line_MHz": 0.789}}}, "ground_state": {"method": "r²SCAN", "program": "dft", "energy_above_hull_meV_per_atom": 52, "magnetic_order": "none"}, "notes_on_the_results": {"notes": ["By Löwdin's projections, N1's p orbital along the axis of Vzz holds 1.36 electrons, and the two across it 1.36 each on average; N2's p orbital along the axis of Vzz holds 1.40 electrons, and the two across it 1.38 each on average; N3's p orbital along the axis of Vzz holds 1.41 electrons, and the two across it 1.39 each on average. These counts move charge from anions to cations, so they compare only between sites with like neighbours, and to about 0.03 electron. In our tests an imbalance of under 0.2 electron followed the gradient poorly."]}, "run_times": {"this_property": ["r²SCAN single point with electric field gradients (14 atoms, 160 k-points): 21 s on 4 vCPUs (AMD EPYC).", "r²SCAN single point (14 atoms, 160 k-points): 25 s on 4 vCPUs (AMD EPYC).", "Together these used 3.1 vCPU-minutes."]}}